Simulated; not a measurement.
{"formula": "La4Sn2N", "space_group": "P2_1/m", "property": "orbital make-up of the electronic states", "method": {"name": "r²SCAN, with Löwdin's projections of the states", "program": "our DFT code", "known_error": "In our tests on 61 crystals, our DFT code and VASP agreed within 0.05 eV on a centre and 1 point on a share nine times in ten, but another choice of orbitals often changes a share by 10 to 60% of itself, and typically moves a centre by 0.1 eV, or by 0.3 for an early metal's d and 0.7 for a metal's p."}, "notes": ["Our DFT code projects the states on free atoms' orbitals, made orthogonal by Löwdin's method, and our own script averages over energy, so counts and shares are approximate.", "A shell's centre is the mean energy of the middle 80% of its filled states, over all its element's atoms, and its marks are the means around their 10% and 90% points. Its count includes its share of the bonds, so a formally empty shell has one too.", "What a shell has below the lowest energy that is counted, as in the 2s bands of N, O and F, is left out, so its count can be short.", "Energies are from the Fermi level, and states are counted down to −12 eV, or −17 for Sn 5s. A shell may have gaps between its marks, so its centre is a mean and needn't be a level. Weight in a distant band can pull a mark far out, and the centre too.", "Densities of states are of both spins, and are converged to about 5%, except beside narrow peaks and in dips. Those at the Fermi level are averaged over about 0.1 eV, so beside a steep edge they take in its tail.", "The rest of the states lies in shells that aren't named, such as most elements' outer s, or in no orbital, as between the atoms. Most metals' empty p shells aren't projected on, so their neighbours' counts and shares take in part of that weight.", "The d shell of La is wide enough to take in part of the neighbours' states, so its weight in the filled states and at the Fermi level can be too high.", "The f shell of La is empty in the free atom, so its count is mixed in from other states, and its weight in the filled states and at the Fermi level depends much on the projection.", "These states are calculated without spin–orbit coupling, which would split Sn 5p."], "caution": "The crystal's structure or ground state is in some doubt; see the notes after the results.", "values": {"filled_shells": {"La 5d": {"electrons_per_atom": 1.8, "centre_eV": -2.12, "lower_mark_eV": -5.1, "upper_mark_eV": -0.5}, "La 4f": {"electrons_per_atom": 0.2, "centre_eV": -1.95, "lower_mark_eV": -3.9, "upper_mark_eV": -0.4}, "Sn 5s": {"electrons_per_atom": 1.4, "centre_eV": -6.89, "lower_mark_eV": -7.2, "upper_mark_eV": -6.2}, "Sn 5p": {"electrons_per_atom": 3.1, "centre_eV": -1.49, "lower_mark_eV": -2.4, "upper_mark_eV": -0.8}, "N 2p": {"electrons_per_atom": 3.7, "centre_eV": -3.59, "lower_mark_eV": -3.8, "upper_mark_eV": -2.7}}, "states_at_the_fermi_level_per_eV_per_atom": 0.21, "mean_states_per_eV_per_atom_in_ranges_from_the_fermi_level": {"−1.5 to 0 eV": 0.7, "−0.3 to 0 eV": 0.34, "0 to 0.3 eV": 0.54, "0 to 1.5 eV": 1.04}, "shares_at_the_fermi_level_percent": {"La 5d": 70, "Sn 5p": 11, "La 4f": 8, "N 2p": 2, "Sn 5s": 1, "the rest": 9}, "states_at_the_fermi_level_per_eV_per_atom_of_its_element": {"La 5d": 0.26, "La 4f": 0.029, "Sn 5s": 0.005, "Sn 5p": 0.082, "N 2p": 0.026}}, "structure": {"cell": {"a": 6.916, "b": 7.048, "c": 9.72, "beta": 110.83}, "sites": [["La", "2e", 0.1806, 0.25, 0.0491], ["La", "2e", 0.7244, 0.25, 0.6533], ["La", "4f", 0.2363, 0.5034, 0.7211], ["Sn", "2e", 0.2321, 0.25, 0.4104], ["Sn", "2e", 0.6591, 0.25, 0.9636], ["N", "2e", 0.0828, 0.25, 0.7907]], "relaxed_in": "r²SCAN", "starting_structure": "a calculated one from the Alexandria database"}, "ground_state": {"method": "r²SCAN", "program": "our DFT code", "energy_above_hull_meV_per_atom": 34, "magnetic_order": "ferromagnetic", "kind_of_order_is_decided_in_this_method": false}, "notes_on_the_results": {"notes": ["Within 1.5 eV of the Fermi level the density of states, per eV and atom and averaged over about 0.1 eV, is highest (1.80) at the upper end of that range. Within 1.5 eV of the Fermi level it is lowest (0.19) at −0.45 eV.", "The remaining notes are on the crystal's structure and ground state.", "The magnetic order is undecided, since a rougher run with opposed spins, which are slight within the atomic spheres, ended near or below parallel spins and wasn't followed up. DFT often gives a metal weak moments that the real one lacks, so this one's may not be real."]}, "run_times": {"this_property": ["Our DFT code, r²SCAN single point with density of states (14 atoms, 120 k-points, 800-point k-mesh for the density of states, spin-polarised): 5.5 min on 16 vCPUs (Intel Xeon)."]}}